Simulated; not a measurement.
{"series": "AlN with n Be on cation sites and n Zr on cation sites, in a cell of 48 formula units, stress-free", "what_changes": "the number n", "about": "These values are gathered from the members' own records, and the series may have further members that aren't given here. A pair of members is compared in the methods that have both. The methods disagree on it if two put it in opposite orders, each by more than any stated margin, and it's otherwise too close to tell if one is within that margin. Signs are counted likewise. A percentage is null where the mean size is within the margin. Agreement between methods doesn't show that they're right.", "quantities": [{"quantity": "the rock salt phase's energy over the wurtzite phase's, in meV per formula unit", "methods_and_checks": ["DFT, from structures that the learned potential PET-MAD proposed. Each semilocal functional has its own relaxations, and any other method is a single point on those of r²SCAN+rVV10. Rock salt's cations are always quasi-random. The nearest checks against measurements follow, for r²SCAN+rVV10. The dopant's share past which rock salt is lower than wurtzite, against where it first appears in films: 33% off on 4 values (mark 25%). This missed our marks. It's 49% against 35 to 40% in AlScN, 37% against 58% in ZnMgO, and 19% against 30% in AlCrN."], "members": [{"member": "n = 0 (Al48N48)", "r²SCAN+rVV10": 300.9, "r²SCAN": 342.2, "PBEsol": 208.7, "LDA": 194.0, "HSE06": 290.4, "RPA@r²SCAN": 313.4}, {"member": "n = 2 (Al44Be2Zr2N48)", "r²SCAN+rVV10": 304.7, "r²SCAN": 344.7, "PBEsol": 211.6, "LDA": 199.0, "HSE06": 293.3}, {"member": "n = 4 (Al40Be4Zr4N48)", "r²SCAN+rVV10": 274.6, "r²SCAN": 313.4, "PBEsol": 184.5, "LDA": 172.5, "HSE06": 263.3}, {"member": "n = 6 (Al36Be6Zr6N48)", "r²SCAN+rVV10": 247.3, "r²SCAN": 283.7, "PBEsol": 163.9, "LDA": 152.6, "HSE06": 237.7}, {"member": "n = 8 (Al32Be8Zr8N48)", "r²SCAN+rVV10": 241.6, "r²SCAN": 276.4, "PBEsol": 160.9, "LDA": 150.1, "HSE06": 233.2}, {"member": "n = 12 (Al24Be12Zr12N48)", "note": "No value, as the wurtzite phase had 1 of its 24 columns turn over."}], "agreement": {"margin": 2.0, "all methods": {"on_each_member's_sign": {"agree": 5, "disagree": 0}, "on_each_pair's_order": {"agree": 10, "disagree": 0}}, "r²SCAN against r²SCAN+rVV10": {"on_each_member's_sign": {"agree": 5, "disagree": 0}, "on_each_pair's_order": {"agree": 10, "disagree": 0}, "mean_difference": 38.3, "mean_absolute_difference_as_percent_of_the_mean_size": 14.0, "mean_absolute_difference_in_changes_between_members_as_percent_of_their_mean_size": 9.2}, "PBEsol against r²SCAN+rVV10": {"on_each_member's_sign": {"agree": 5, "disagree": 0}, "on_each_pair's_order": {"agree": 10, "disagree": 0}, "mean_difference": -87.9, "mean_absolute_difference_as_percent_of_the_mean_size": 32.1, "mean_absolute_difference_in_changes_between_members_as_percent_of_their_mean_size": 18.7}, "LDA against r²SCAN+rVV10": {"on_each_member's_sign": {"agree": 5, "disagree": 0}, "on_each_pair's_order": {"agree": 10, "disagree": 0}, "mean_difference": -100.0, "mean_absolute_difference_as_percent_of_the_mean_size": 36.6, "mean_absolute_difference_in_changes_between_members_as_percent_of_their_mean_size": 23.2}, "HSE06 against r²SCAN+rVV10": {"on_each_member's_sign": {"agree": 5, "disagree": 0}, "on_each_pair's_order": {"agree": 10, "disagree": 0}, "mean_difference": -10.2, "mean_absolute_difference_as_percent_of_the_mean_size": 3.7, "mean_absolute_difference_in_changes_between_members_as_percent_of_their_mean_size": 4.3}}}, {"quantity": "the wurtzite phase's gap, in eV", "methods_and_checks": ["DFT, from structures that the learned potential PET-MAD proposed. Each semilocal functional has its own relaxations, and any other method is a single point on those of r²SCAN+rVV10. The gap counts a defect's level. The nearest checks against measurements follow. The HSE06 gap, against AlScN, AlBN, AlYN and ZnMgO films: 12% off on 13 values (mark 10%); the changes are 39% off; 7 of 8 go the right way. This missed our marks."], "members": [{"member": "n = 0 (Al48N48)", "r²SCAN+rVV10": 4.89, "r²SCAN": 4.9, "PBEsol": 4.11, "LDA": 4.42, "HSE06": 5.63, "G₀W₀@r²SCAN": 6.42}, {"member": "n = 2 (Al44Be2Zr2N48)", "r²SCAN+rVV10": 4.21, "r²SCAN": 4.22, "PBEsol": 3.68, "LDA": 3.68, "HSE06": 5.05}, {"member": "n = 4 (Al40Be4Zr4N48)", "r²SCAN+rVV10": 3.07, "r²SCAN": 3.09, "PBEsol": 2.65, "LDA": 2.64, "HSE06": 3.83}, {"member": "n = 6 (Al36Be6Zr6N48)", "r²SCAN+rVV10": 2.59, "r²SCAN": 2.62, "PBEsol": 2.22, "LDA": 2.18, "HSE06": 3.38}, {"member": "n = 8 (Al32Be8Zr8N48)", "r²SCAN+rVV10": 2.56, "r²SCAN": 2.6, "PBEsol": 2.16, "LDA": 2.09, "HSE06": 3.36}, {"member": "n = 12 (Al24Be12Zr12N48)", "note": "No value, as the wurtzite phase had 1 of its 24 columns turn over."}], "agreement": {"margin": 0.03, "all methods": {"on_each_member's_sign": {"agree": 5, "disagree": 0}, "on_each_pair's_order": {"agree": 9, "disagree": 0, "too_close_to_tell": 1}}, "r²SCAN against r²SCAN+rVV10": {"on_each_member's_sign": {"agree": 5, "disagree": 0}, "on_each_pair's_order": {"agree": 9, "disagree": 0, "too_close_to_tell": 1}, "mean_difference": 0.022, "mean_absolute_difference_as_percent_of_the_mean_size": 0.6, "mean_absolute_difference_in_changes_between_members_as_percent_of_their_mean_size": 1.3}, "PBEsol against r²SCAN+rVV10": {"on_each_member's_sign": {"agree": 5, "disagree": 0}, "on_each_pair's_order": {"agree": 9, "disagree": 0, "too_close_to_tell": 1}, "mean_difference": -0.5, "mean_absolute_difference_as_percent_of_the_mean_size": 14.4, "mean_absolute_difference_in_changes_between_members_as_percent_of_their_mean_size": 15.1}, "LDA against r²SCAN+rVV10": {"on_each_member's_sign": {"agree": 5, "disagree": 0}, "on_each_pair's_order": {"agree": 9, "disagree": 0, "too_close_to_tell": 1}, "mean_difference": -0.462, "mean_absolute_difference_as_percent_of_the_mean_size": 13.3, "mean_absolute_difference_in_changes_between_members_as_percent_of_their_mean_size": 4.5}, "HSE06 against r²SCAN+rVV10": {"on_each_member's_sign": {"agree": 5, "disagree": 0}, "on_each_pair's_order": {"agree": 9, "disagree": 0, "too_close_to_tell": 1}, "mean_difference": 0.786, "mean_absolute_difference_as_percent_of_the_mean_size": 22.7, "mean_absolute_difference_in_changes_between_members_as_percent_of_their_mean_size": 3.8}}}, {"quantity": "the barrier to uniform reversal by the layered hexagonal structure, in meV per formula unit", "methods_and_checks": ["DFT, from structures that the learned potential PET-MAD proposed. Each semilocal functional has its own relaxations, and any other method is a single point on those of r²SCAN+rVV10. A barrier is its top over the starting state, so it leaves out the larger climb from any lower structure on the way. Barriers have no measured values. The nearest checks against measurements follow, for r²SCAN+rVV10. The steepest slope of a uniform reversal's energy against its polarisation, in stress-free cells, against alloy films' coercive fields: 4.0 times as large on 9 values (mark 50%). This missed our marks. In clamped AlScN it's 6 times. Films switch by nuclei and moving walls. That slope's relative changes, against those of coercive fields: the changes are 39% off; 12 of 14 go the right way. This met our marks."], "members": [{"member": "n = 0 (Al48N48)", "r²SCAN+rVV10": 226.2, "r²SCAN": 234.8, "PBEsol": 194.5, "LDA": 194.1, "HSE06": 223.6, "RPA@r²SCAN": 243.0}, {"member": "n = 2 (Al44Be2Zr2N48)", "r²SCAN+rVV10": 203.8, "r²SCAN": 212.6, "PBEsol": 169.8, "LDA": 168.4, "HSE06": 199.8}, {"member": "n = 4 (Al40Be4Zr4N48)", "r²SCAN+rVV10": 179.8, "r²SCAN": 188.1, "PBEsol": 145.4, "LDA": 144.0, "HSE06": 174.4}, {"member": "n = 6 (Al36Be6Zr6N48)", "r²SCAN+rVV10": 173.9, "r²SCAN": 181.5, "PBEsol": 139.0, "LDA": 138.5, "HSE06": 168.4}, {"member": "n = 8 (Al32Be8Zr8N48)", "r²SCAN+rVV10": 169.6, "r²SCAN": 176.2, "PBEsol": 136.2, "LDA": 136.8, "HSE06": 163.7}, {"member": "n = 12 (Al24Be12Zr12N48)", "note": "No value, as the wurtzite phase had 1 of its 24 columns turn over."}], "agreement": {"margin": 2.0, "all methods": {"on_each_member's_sign": {"agree": 5, "disagree": 0}, "on_each_pair's_order": {"agree": 9, "disagree": 0, "too_close_to_tell": 1}}, "r²SCAN against r²SCAN+rVV10": {"on_each_member's_sign": {"agree": 5, "disagree": 0}, "on_each_pair's_order": {"agree": 10, "disagree": 0}, "mean_difference": 7.98, "mean_absolute_difference_as_percent_of_the_mean_size": 4.2, "mean_absolute_difference_in_changes_between_members_as_percent_of_their_mean_size": 3.8}, "PBEsol against r²SCAN+rVV10": {"on_each_member's_sign": {"agree": 5, "disagree": 0}, "on_each_pair's_order": {"agree": 10, "disagree": 0}, "mean_difference": -33.7, "mean_absolute_difference_as_percent_of_the_mean_size": 17.7, "mean_absolute_difference_in_changes_between_members_as_percent_of_their_mean_size": 5.2}, "LDA against r²SCAN+rVV10": {"on_each_member's_sign": {"agree": 5, "disagree": 0}, "on_each_pair's_order": {"agree": 9, "disagree": 0, "too_close_to_tell": 1}, "mean_difference": -34.3, "mean_absolute_difference_as_percent_of_the_mean_size": 18.0, "mean_absolute_difference_in_changes_between_members_as_percent_of_their_mean_size": 7.0}, "HSE06 against r²SCAN+rVV10": {"on_each_member's_sign": {"agree": 5, "disagree": 0}, "on_each_pair's_order": {"agree": 10, "disagree": 0}, "mean_difference": -4.68, "mean_absolute_difference_as_percent_of_the_mean_size": 2.5, "mean_absolute_difference_in_changes_between_members_as_percent_of_their_mean_size": 5.7}}}, {"quantity": "the barrier on the lowest free path found, in meV per formula unit", "methods_and_checks": ["DFT, from structures that the learned potential PET-MAD proposed. Each semilocal functional has its own relaxations, and any other method is a single point on those of r²SCAN+rVV10. A barrier is its top over the starting state, so it leaves out the larger climb from any lower structure on the way. On a free path the rows of atoms needn't reverse in step, so its barrier depends on the cell's size. The main method is r²SCAN+rVV10. The other methods have only the saddle that is highest in the main one. Barriers have no measured values. The nearest checks against measurements follow, for r²SCAN+rVV10. The steepest slope of a uniform reversal's energy against its polarisation, in stress-free cells, against alloy films' coercive fields: 4.0 times as large on 9 values (mark 50%). This missed our marks. In clamped AlScN it's 6 times. Films switch by nuclei and moving walls. That slope's relative changes, against those of coercive fields: the changes are 39% off; 12 of 14 go the right way. This met our marks."], "members": [{"member": "n = 0 (Al48N48)", "r²SCAN+rVV10": 95.0, "r²SCAN": 91.4, "PBEsol": 92.5, "LDA": 96.0, "HSE06": 92.0}, {"member": "n = 2 (Al44Be2Zr2N48)", "r²SCAN+rVV10": 82.1, "r²SCAN": 78.8, "PBEsol": 80.3, "LDA": 83.2, "HSE06": 79.0}, {"member": "n = 4 (Al40Be4Zr4N48)", "r²SCAN+rVV10": 75.2, "r²SCAN": 72.2, "PBEsol": 72.7, "LDA": 75.3, "HSE06": 71.7}, {"member": "n = 6 (Al36Be6Zr6N48)", "r²SCAN+rVV10": 55.5, "r²SCAN": 52.5, "PBEsol": 56.4, "LDA": 58.3, "HSE06": 53.0}, {"member": "n = 8 (Al32Be8Zr8N48)", "r²SCAN+rVV10": 40.5, "r²SCAN": 38.4, "PBEsol": 39.7, "LDA": 40.4, "HSE06": 37.4}, {"member": "n = 12 (Al24Be12Zr12N48)", "note": "No value, as the wurtzite phase had 1 of its 24 columns turn over."}], "agreement": {"margin": 2.0, "all methods": {"on_each_member's_sign": {"agree": 5, "disagree": 0}, "on_each_pair's_order": {"agree": 10, "disagree": 0}}, "r²SCAN against r²SCAN+rVV10": {"on_each_member's_sign": {"agree": 5, "disagree": 0}, "on_each_pair's_order": {"agree": 10, "disagree": 0}, "mean_difference": -3.0, "mean_absolute_difference_as_percent_of_the_mean_size": 4.3, "mean_absolute_difference_in_changes_between_members_as_percent_of_their_mean_size": 2.4}, "PBEsol against r²SCAN+rVV10": {"on_each_member's_sign": {"agree": 5, "disagree": 0}, "on_each_pair's_order": {"agree": 10, "disagree": 0}, "mean_difference": -1.34, "mean_absolute_difference_as_percent_of_the_mean_size": 2.4, "mean_absolute_difference_in_changes_between_members_as_percent_of_their_mean_size": 6.3}, "LDA against r²SCAN+rVV10": {"on_each_member's_sign": {"agree": 5, "disagree": 0}, "on_each_pair's_order": {"agree": 10, "disagree": 0}, "mean_difference": 0.98, "mean_absolute_difference_as_percent_of_the_mean_size": 1.5, "mean_absolute_difference_in_changes_between_members_as_percent_of_their_mean_size": 5.0}, "HSE06 against r²SCAN+rVV10": {"on_each_member's_sign": {"agree": 5, "disagree": 0}, "on_each_pair's_order": {"agree": 10, "disagree": 0}, "mean_difference": -3.04, "mean_absolute_difference_as_percent_of_the_mean_size": 4.4, "mean_absolute_difference_in_changes_between_members_as_percent_of_their_mean_size": 1.5}}}, {"quantity": "the polarisation that reverses by the layered hexagonal structure, in μC/cm²", "methods_and_checks": ["DFT, from structures that the learned potential PET-MAD proposed. Each semilocal functional has its own relaxations, and any other method is a single point on those of r²SCAN+rVV10. The nearest checks against measurements follow, for r²SCAN+rVV10. The polarisation, against the remanent one of AlScN, AlBN, AlYN, AlGdN, GaScN and ZnMgO films: 7% off on 15 values (mark 10%); the changes are 37% off; 6 of 6 go the right way. This met our marks."], "members": [{"member": "n = 0 (Al48N48)", "r²SCAN+rVV10": 135.0, "r²SCAN": 134.7, "PBEsol": 133.8, "LDA": 136.0}, {"member": "n = 2 (Al44Be2Zr2N48)", "r²SCAN+rVV10": 132.1, "r²SCAN": 131.9, "PBEsol": 131.0, "LDA": 133.0}, {"member": "n = 4 (Al40Be4Zr4N48)", "r²SCAN+rVV10": 126.4, "r²SCAN": 126.3, "PBEsol": 125.2, "LDA": 126.9}, {"member": "n = 6 (Al36Be6Zr6N48)", "r²SCAN+rVV10": 120.3, "r²SCAN": 120.1, "PBEsol": 119.8, "LDA": 121.3}, {"member": "n = 8 (Al32Be8Zr8N48)", "r²SCAN+rVV10": 118.4, "r²SCAN": 118.6, "PBEsol": 116.5, "LDA": 117.8}, {"member": "n = 12 (Al24Be12Zr12N48)", "note": "No value, as the wurtzite phase had 1 of its 24 columns turn over."}], "agreement": {"margin": 0.3, "all methods": {"on_each_member's_sign": {"agree": 5, "disagree": 0}, "on_each_pair's_order": {"agree": 10, "disagree": 0}}, "r²SCAN against r²SCAN+rVV10": {"on_each_member's_sign": {"agree": 5, "disagree": 0}, "on_each_pair's_order": {"agree": 10, "disagree": 0}, "mean_difference": -0.12, "mean_absolute_difference_as_percent_of_the_mean_size": 0.2, "mean_absolute_difference_in_changes_between_members_as_percent_of_their_mean_size": 2.4}, "PBEsol against r²SCAN+rVV10": {"on_each_member's_sign": {"agree": 5, "disagree": 0}, "on_each_pair's_order": {"agree": 10, "disagree": 0}, "mean_difference": -1.18, "mean_absolute_difference_as_percent_of_the_mean_size": 0.9, "mean_absolute_difference_in_changes_between_members_as_percent_of_their_mean_size": 6.4}, "LDA against r²SCAN+rVV10": {"on_each_member's_sign": {"agree": 5, "disagree": 0}, "on_each_pair's_order": {"agree": 10, "disagree": 0}, "mean_difference": 0.56, "mean_absolute_difference_as_percent_of_the_mean_size": 0.6, "mean_absolute_difference_in_changes_between_members_as_percent_of_their_mean_size": 8.2}}}]}